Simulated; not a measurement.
{"formula": "N2S4O2", "space_group": "P-1", "property": "Bader charges", "method": {"name": "r²SCAN+rVV10, with Bader's analysis of the density", "program": "our DFT code", "known_error": "In our tests on over 100 crystals, our DFT code's and VASP's mean charges of an element differed by 0.01 e in the median, and by about 0.3 e at most, in perchlorates, where our DFT code's match a calculation with all the electrons."}, "notes": ["Sites are numbered by element in the order of the structure's list, and are given only where an element's atoms differ by 0.05 e or more.", "A Bader charge is not an oxidation state: in a salt it's usually smaller, and in an alloy it also counts how the atoms share the space.", "Our own script averages the atoms' charges, and gives any maximum of the density on a bond between two like atoms of a non-metal or metalloid to those atoms.", "The remaining notes are on the crystal's structure and ground state.", "In a crystal of molecules, the gap in r²SCAN+rVV10 was typically 35 to 45% narrower than by G₀W₀ in our tests."], "values": {"mean_charges_e": {"N": -1.47, "S": 1.37, "O": -1.27}, "charges_of_unlike_sites_e": {"S1": 0.63, "S2": 2.11, "S3": 0.61, "S4": 2.12}, "mean_basin_volumes_Å3": {"N": 16.0, "S": 19.2, "O": 17.8}}, "structure": {"cell": {"a": 4.067, "b": 7.715, "c": 10.22, "alpha": 111.4, "beta": 92.95, "gamma": 101.88}, "sites": [["N", "2i", 0.1452, 0.1796, 0.221], ["N", "2i", 0.2207, 0.8501, 0.3714], ["S", "2i", -0.0065, 0.7925, 0.2144], ["S", "2i", 0.1185, 0.7515, 0.4749], ["S", "2i", 0.2711, 0.9783, 0.1396], ["S", "2i", 0.2596, 0.3605, 0.1887], ["O", "2i", 0.1952, 0.4018, 0.5716], ["O", "2i", 0.4854, 0.3512, 0.0801]], "relaxed_in": "r²SCAN+rVV10", "starting_structure": "a calculated one from the Materials Project"}, "ground_state": {"method": "r²SCAN+rVV10", "program": "our DFT code", "energy_above_hull_meV_per_atom": 298, "magnetic_order": "none"}, "run_times": {"this_property": ["Our DFT code, r²SCAN+rVV10 single point with Bader charges (16 atoms, 160 k-points): 19 s on 16 vCPUs (Intel Xeon)."]}}